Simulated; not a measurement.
{"formula": "Cu3Ag2In8", "space_group": "Cmmm", "property": "orbital make-up of the electronic states", "method": {"name": "r²SCAN, with Löwdin's projections of the states", "program": "our DFT code", "known_error": "In our tests on 61 crystals, our DFT code and VASP agreed within 0.05 eV on a centre and 1 point on a share nine times in ten, but another choice of orbitals often changes a share by 10 to 60% of itself, and typically moves a centre by 0.1 eV, or by 0.3 for an early metal's d and 0.7 for a metal's p."}, "notes": ["Our DFT code projects the states on free atoms' orbitals, made orthogonal by Löwdin's method, and our own script averages over energy, so counts and shares are approximate.", "A shell's centre is the mean energy of the middle 80% of its filled states, over all its element's atoms, and its marks are the means around their 10% and 90% points. Its count includes its share of the bonds, so a formally empty shell has one too.", "Energies are from the Fermi level, and states are counted down to −12 eV, or −17 for In 5s and In 5p. A shell may have gaps between its marks, so its centre is a mean and needn't be a level. Weight in a distant band can pull a mark far out, and the centre too.", "Densities of states are of both spins, and are converged to about 5%, except beside narrow peaks and in dips. Those at the Fermi level are averaged over about 0.1 eV, so beside a steep edge they take in its tail.", "The rest of the states lies in shells that aren't named, such as most elements' outer s, or in no orbital, as between the atoms. Most metals' empty p shells aren't projected on, so their neighbours' counts and shares take in part of that weight.", "These states are calculated without spin–orbit coupling, which would split In 5p."], "values": {"filled_shells": {"Cu 3d": {"electrons_per_atom": 9.7, "centre_eV": -3.51, "lower_mark_eV": -4.3, "upper_mark_eV": -2.8}, "Ag 4d": {"electrons_per_atom": 9.7, "centre_eV": -5.75, "lower_mark_eV": -6.5, "upper_mark_eV": -4.8}, "In 5s": {"electrons_per_atom": 1.2, "centre_eV": -5.66, "lower_mark_eV": -8.8, "upper_mark_eV": -1.2}, "In 5p": {"electrons_per_atom": 2.1, "centre_eV": -3.55, "lower_mark_eV": -7.6, "upper_mark_eV": -0.7}}, "states_at_the_fermi_level_per_eV_per_atom": 0.32, "mean_states_per_eV_per_atom_in_ranges_from_the_fermi_level": {"−1.5 to 0 eV": 0.33, "−0.3 to 0 eV": 0.3, "0 to 0.3 eV": 0.33, "0 to 1.5 eV": 0.35}, "shares_at_the_fermi_level_percent": {"In 5p": 58, "In 5s": 23, "Cu 3d": 6, "Ag 4d": 3, "the rest": 10}, "states_at_the_fermi_level_per_eV_per_atom_of_its_element": {"Cu 3d": 0.088, "Ag 4d": 0.053, "In 5s": 0.12, "In 5p": 0.3}}, "structure": {"cell": {"a": 9.059, "b": 13.321, "c": 4.545}, "sites": [["Cu", "2a", 0, 0, 0], ["Cu", "4h", 0.247, 0, 0.5], ["Ag", "4i", 0, 0.2513, 0], ["In", "4j", 0, 0.1247, 0.5], ["In", "4j", 0, 0.3838, 0.5], ["In", "8p", 0.2448, 0.3801, 0]], "relaxed_in": "r²SCAN", "starting_structure": "a calculated one from the Alexandria database"}, "ground_state": {"method": "r²SCAN", "program": "our DFT code", "energy_above_hull_meV_per_atom": 73, "magnetic_order": "none"}, "notes_on_the_results": {"notes": ["Within 1.5 eV of the Fermi level the density of states, per eV and atom and averaged over about 0.1 eV, is highest (0.39) at +1.05 eV. Within 1.5 eV of the Fermi level it is lowest (0.29) at −0.25 eV.", "The remaining notes are on the crystal's structure and ground state.", "The crystal's relaxation began in space group P2/m with 13 atoms in the primitive cell, and ended within 0.03 Å of the higher symmetry of space group Cmmm."]}, "run_times": {"this_property": ["Our DFT code, r²SCAN single point with density of states (13 atoms, 200 k-points, 1,215-point k-mesh for the density of states): 1.7 min on 16 vCPUs (Intel Xeon)."]}}